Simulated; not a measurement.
{"formula": "Ba8AgAu5", "space_group": "I-4", "property": "Bader charges", "method": {"name": "r²SCAN, with Bader's analysis of the density", "program": "our DFT code", "known_error": "In our tests on over 100 crystals, our DFT code's and VASP's mean charges of an element differed by 0.01 e in the median, and by about 0.3 e at most, in perchlorates, where our DFT code's match a calculation with all the electrons."}, "notes": ["A Bader charge is not an oxidation state: in a salt it's usually smaller, and in an alloy it also counts how the atoms share the space.", "Our own script averages the atoms' charges, and gives any maximum of the density on a bond between two like atoms of a non-metal or metalloid to those atoms.", "Electrons between the atoms, as in an electride, count as an atom's unless the density has a maximum there.", "The values leave out spin–orbit coupling."], "structure": {"cell": {"a": 10.146, "c": 10.121}, "sites": [["Ba", "8g", 0.0626, 0.1891, 0.3142], ["Ba", "8g", 0.0635, 0.3163, 0.9366], ["Ag", "2a", 0, 0, 0], ["Au", "2c", 0, 0.5, 0.25], ["Au", "8g", 0.1264, 0.2506, 0.6257]], "relaxed_in": "r²SCAN", "starting_structure": "a calculated one from the Alexandria database"}, "values": {"mean_charges_e": {"Ba": 1.14, "Ag": -1.35, "Au": -1.55}, "mean_basin_volumes_Å3": {"Ba": 31.7, "Ag": 44.1, "Au": 44.7}}, "ground_state": {"method": "r²SCAN", "program": "our DFT code", "energy_above_hull_meV_per_atom": 11, "magnetic_order": "none"}, "run_times": {"this_property": ["Our DFT code, r²SCAN single point with Bader charges (14 atoms, 192 k-points): 38 s on 16 vCPUs (AMD EPYC)."]}}